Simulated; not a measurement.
{"fragment": "CH3C(CH3)N", "formula": "C3H6N", "face": "θ-CuAl₂(001)", "about": "Part of a network of reactions for the thermal atomic layer deposition of CuAl2 on itself. The slab was cut from the crystal at rev-vdW-DF2's lattice (a = 6.044, c = 4.870 Å), and is 7.1 Å thick, with its lowest 55% of atoms held and Al outermost. In rev-vdW-DF2 it had the lowest surface energy of 29 endings of 9 low-index faces that aren't polar, each in its smallest cell, at chemical potentials midway between those of the film's equilibria with its two neighbouring solids. In rev-vdW-DF2's tests of this slab with Cl, CO and an adatom, a finer k-mesh than the energies' moved an energy of adsorption by up to 0.07 eV (5.8%), a wider cell (where the site was the same) by 0.02 eV (1.8%), and more held layers by 0.10 eV (8.0%), where the percentages are of those energies' mean size. The film is taken to be this form of the crystal, though it may grow in another, or be amorphous.", "method": "Plane-wave PAW DFT. rev-vdW-DF2 made the structures and vibrations, from starts that learned potentials proposed, and r²SCAN+rVV10, optB88-vdW and RPBE are single points on those structures. optB88-vdW is close kin to rev-vdW-DF2, so their agreement shows little, and RPBE has no dispersion, so it binds large fragments too weakly. A star marks what is adsorbed. Each fragment is alone in its cell on a clean face, where a film that grows is crowded and rough. Energies are electronic, with no zero-point energy unless they say so. The slab is Al64Cu24, with its lowest 48 atoms held, in a cell of 1.46 nm² by 25 Å, with a dipole correction. Its k-mesh is 3×3 for structures and 3×3 for energies, which are extrapolated from a Gaussian smearing of 0.2 eV. Each energy had a search for lower electronic states. rev-vdW-DF2's also tested for a magnet, and the other methods have spin only where it found one. Free molecules and solids were relaxed in rev-vdW-DF2 too, in cells and meshes of their own, and each method has one cutoff for them and the slab. Atoms count as bonded within 1.22 times the sum of their covalent radii plus 0.1 Å, and hollows of different stacking aren't told apart. Wavenumbers are with the slab held still, so by the reduced mass the stretch of a bond to one of its atoms is too low, by up to about half where that atom is much the lighter.", "search": "The learned potential PET-MAD relaxed 112 starts, which were made by docking it at random sites. It then tried 64 changes to the lowest. Another learned potential relaxed 144 more starts. DFT relaxed 3 of the proposed structures.", "known_errors": ["Against 9 binding energies of H, O and small molecules on Ru, Rh and Ir, derived from measurements, the mean absolute error was 0.33 eV (29% of the mean size) in rev-vdW-DF2, 0.49 (43%) in r²SCAN+rVV10, 0.33 (29%) in optB88-vdW and 0.29 (25%) in RPBE. In rev-vdW-DF2, all of them were too strong. RPBE's error is mostly that of NH₃ and two alkanes, which it binds too weakly or not at all. In rev-vdW-DF2, 7 differences between them of over 0.2 eV (0.61 on average) were 25% off, and 100% had the right sign. So rev-vdW-DF2 missed our pass mark (0.2 eV and 25%, with differences under 50% off and 85% right in sign). Trends between faces are barely tested. No measured case had a halogen, a precursor or a large ligand, or was on Mo or a compound.", "A random 75 early fragments were searched again, about three times as hard and from another seed. In rev-vdW-DF2 that found a state over 0.1 eV lower (3% of a mean formation energy) in 6 of them, by at most 0.8 eV. The larger ones among them had had about 50 to 65 starts on PET-MAD, where later ones have 112."], "formation_energy_eV": {"reaction": "3 CH4(g) + NH3(g) → CH3C(CH3)N* + 4.5 H2(g)", "rev-vdW-DF2": 1.47, "r²SCAN+rVV10": 1.79, "optB88-vdW": 1.3, "RPBE": 2.74, "range": "1.44 eV, 79% of their mean size (0.49 eV without RPBE)", "signs": "agree"}, "in_rev-vdW-DF2": {"bonded": "C to 1 Al; N to 2 Al", "bonds_to_the_slab_Å": {"C5–Al(s)": [2.09], "N10–Al(s)": [1.86, 1.86]}, "own_bonds_Å": {"C1–C5": 1.53, "C5–C6": 1.53, "C5–N10": 1.47}, "bader_charge_e": -2.06, "bader_charges_e": {"C1": 0.01, "C5": -0.19, "C6": 0.01, "N10": -1.8}, "work_function_eV": {"clean": 4.06, "with_it": 4.05}, "largest_move_of_a_slab_atom_Å": 0.43, "poses_and_their_eV_above_it_on_the_structures_mesh": [["C to 1 Al; N to 2 Al", 0.0], ["N to 2 Al", 0.02], ["C to 1 Al; N to 3 Al", 0.07]], "structure_Å": "C1 0.00 0.00 2.87; H2 0.57 0.61 3.59; H3 -0.63 0.68 2.27; H4 -0.67 -0.66 3.44; C5 0.96 -0.80 2.00; C6 1.77 -1.76 2.87; H7 2.38 -1.19 3.59; H8 2.45 -2.39 2.27; H9 1.11 -2.44 3.44; N10 1.83 0.06 1.19; Al(s) 0.04 -1.73 0.37; Al(s) 3.05 -0.77 0.06; Al(s) 1.00 1.28 0.06"}, "run_times": ["a search for a fragment's poses with the learned potential PET-MAD (98 atoms): 431 s on 16 vCPUs (AMD EPYC).", "relaxations with a learned potential, and not DFT (98 atoms): 16 s on one shared H100.", "rev-vdW-DF2 relaxation of a slab, 4 runs (88 to 98 atoms): 45 to 311 s each on 16 vCPUs (AMD EPYC, Intel Xeon).", "rev-vdW-DF2 single point on a slab, with a search for lower electronic states, 4 runs (88 to 98 atoms): 29 to 274 s each on 16 vCPUs (AMD EPYC).", "r²SCAN+rVV10 single point on a slab, with a search for lower electronic states, 2 runs (88 to 98 atoms): 112 to 140 s each on 16 vCPUs (AMD EPYC).", "optB88-vdW single point on a slab, with a search for lower electronic states, 2 runs (88 to 98 atoms): 32 to 46 s each on 16 vCPUs (AMD EPYC).", "RPBE single point on a slab, with a search for lower electronic states, 2 runs (88 to 98 atoms): 34 to 44 s each on 16 vCPUs (AMD EPYC).", "rev-vdW-DF2 force constants of an adsorbate by finite differences in the DFT code, 2 runs (98 atoms): 729 to 2,135 s each on 16 vCPUs (AMD EPYC, Intel Xeon)."]}